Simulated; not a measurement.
{"material": "amorphous Si₅₆Zr₂₄Al₂₀ oxynitride with 10% N", "nominal_atomic_percent": {"Al": 7.12, "N": 6.44, "O": 57.97, "Si": 19.93, "Zr": 8.54}, "how_its_cells_were_made": "The learned potential PET-MAD-S 1.6 cooled 6 melts of about 101 atoms (starting temperature 3600 to 4200 K) at 80 to 91 K/ps, with its pressure corrected to DFT's, to 45% of their starting temperature, and then to 300 K in a few ps. VASP, in r²SCAN+rVV10 without spin, then relaxed each glass's atoms and volume at 0 K. Springs kept the hot anions from pairing. So fast a quench leaves more disorder than a real glass has, and the composition may really crystallise or unmix.", "cells": 6, "density": {"method": "The volume that VASP's r²SCAN+rVV10 gave after the learned potential's quench.", "known_error": "It was 4% from the measured density (root mean square) in 45 oxide glasses and dense films.", "g_per_cm3": 3.22}, "thermal_conductivity": {"method": "Calculated by the harmonic theory of Allen and Feldman, in r²SCAN+rVV10 without spin, by our plane-wave PAW DFT code. That relaxed each cell's atoms again at its volume, to 0.003 eV/Å, and found its force constants by perturbation theory, at 500 eV and Γ. They were interpolated to 4×4×4 wavevectors, with the long-ranged forces of the Born charges. A mode's diffusivity sums its couplings to the others by the heat flux, and we gave that sum's delta function a Gaussian's standard deviation of 1.4 to 1.5 meV, which is four spacings of the lower half of the modes. The modes have Bose–Einstein statistics, and the structure is frozen at every temperature. Anharmonicity, the long free paths of sound waves, any electrons' heat and a film's interfaces are left out.", "known_error": "It usually reads low, and it failed its check on films. For about 55 bulk oxide glasses at room temperature, it gave a median 0.8 of the measured value, and 0.65 to 1.1 for eight in ten. About a quarter of those were measured as diffusivities, which we multiplied by our own heat capacities. For 19 oxide and nitride films the median was 0.8 too, but that range was 0.5 to 1.6, and it predicted the changes between one laboratory's films no better than assuming none. In–Zn and In–Ga–Zn oxides read 0.45 to 0.75, and no oxide of Hf or Zr could be checked. Other temperatures are nearly unchecked, and the cold values can be much lower still, as Si₃N₄'s was at 100 K.", "numerical_tests": "In tests on three to fourteen oxide cells each, other k-points, a higher cutoff or HSE06 moved the value at 300 K by under 2%. Twice the atoms moved Al₂O₃'s by 2%, and SiO₂'s by −1 ± 8%. VASP's force constants, with our own sum, agreed within 3% in two cells.", "at_300_k_w_per_m_k": 0.855, "its_standard_error_over_the_cells": 0.009, "by_cell_at_300_k_w_per_m_k": {"1": 0.863, "2": 0.809, "3": 0.868, "4": 0.86, "5": 0.856, "6": 0.87}, "thermal_diffusivity_at_300_k_mm2_per_s": 0.427, "by_temperature_w_per_m_k": {"100 K": 0.414, "150 K": 0.583, "200 K": 0.702, "250 K": 0.789, "300 K": 0.855, "400 K": 0.943, "500 K": 0.997, "600 K": 1.03}}, "minimum_thermal_conductivity": {"method": "Cahill and Pohl's formula, for comparison, with the speeds of sound from Voigt's averages of VASP's r²SCAN+rVV10 elastic constants. For those a learned potential proposed how the ions follow a strain.", "known_error": "For about 75 oxides and nitrides, the value at 300 K was a median 1.0 times the measured one, and 0.7 to 1.6 for eight in ten. Such cells' Young's moduli average about a fifth under the measured ones, so the speeds are probably a tenth low.", "longitudinal_and_transverse_speeds_km_per_s": [6.25, 3.46], "at_300_k_w_per_m_k": 1.1, "at_high_temperature_w_per_m_k": 1.3}, "thermodynamics": {"method": "Our harmonic sums over the same r²SCAN+rVV10 modes of our DFT code, at constant volume.", "known_error": "They weren't checked against measurements. They leave out anharmonicity, expansion, the glass transition and the configurational entropy.", "heat_capacity_j_per_g_k": {"100 K": 0.219, "150 K": 0.351, "200 K": 0.46, "250 K": 0.55, "300 K": 0.623, "400 K": 0.729, "500 K": 0.798, "600 K": 0.843}, "vibrational_entropy_at_300_k_j_per_k_and_mole_of_atoms": 14.9, "zero_point_energy_mev_per_atom": 93.7}, "vibrations": {"method": "Our sums over the same harmonic r²SCAN+rVV10 modes and Allen–Feldman diffusivities of our DFT code, with the cells pooled. A participation ratio is 1 where all atoms share a mode's energy equally.", "known_error": "They weren't checked against measurements. In four cells of various glasses, VASP's wavenumbers agreed within about 5 cm⁻¹ (root mean square). So small a cell describes the lowest band poorly, and overstates a localised mode's participation ratio.", "columns": ["per cent of the modes", "their mean diffusivity in mm²/s", "per cent of the conductivity at 300 K", "their mean participation ratio at Γ", "per cent of the infrared intensity at Γ, by the Born charges of every cell"], "by_wavenumber_per_cm": {"0 to 100": [5.0, 0.875, 15.9, 0.33, 0.3], "100 to 200": [13.4, 0.602, 28.4, 0.41, 1.6], "200 to 300": [14.1, 0.453, 20.9, 0.43, 4.1], "300 to 400": [13.2, 0.352, 13.6, 0.44, 7.1], "400 to 500": [11.6, 0.3, 8.8, 0.41, 10.9], "500 to 600": [9.3, 0.268, 5.3, 0.33, 9.7], "600 to 700": [6.1, 0.231, 2.5, 0.28, 6.9], "700 to 800": [6.3, 0.19, 1.7, 0.23, 8.7], "800 to 900": [4.9, 0.149, 0.8, 0.13, 11.6], "900 to 1000": [6.4, 0.175, 0.9, 0.15, 16.3], "1000 to 1100": [5.6, 0.234, 0.8, 0.15, 14.5], "1100 to 1200": [3.5, 0.202, 0.3, 0.08, 7.3], "1200 to 1300": [0.6, 0.149, 0.0, 0.04, 0.8]}}, "dielectric_response": {"method": "Perturbation theory in r²SCAN+rVV10 by our DFT code, on a shifted 2×2×2 mesh, with the ions' part from the harmonic modes at Γ. One soft mode can dominate that part in a cell, so these are medians over every cell.", "known_error": "These weren't themselves checked against measurements. In 356 oxide cells both constants were a median 2% above those of a method in VASP, whose static constant erred by about 25% against measured oxides. That one was 1.6 to 1.8 times too high for five of nine films with much La or Zr, and only 0.4 to 0.6 of the four highest measured constants, those of Nb₂O₅, SrTa₂O₆, LaLuO₃ and a bismuth borate.", "electronic_dielectric_constant": 2.98, "static_dielectric_constant": 7.97, "mean_born_charges_e": {"Al": 2.84, "N": -2.22, "O": -1.92, "Si": 3.34, "Zr": 4.48}}, "run_times": ["r²SCAN+rVV10 relaxation, perturbation theory with a field and Allen–Feldman sums in our DFT code, 6 runs (96 to 104 atoms): 359 to 554 s each on 16 vCPUs (AMD EPYC)."]}